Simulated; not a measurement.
{"material": "amorphous Ge₅Te₇₆Se₁₉", "nominal_atomic_percent": {"Ge": 5.0, "Se": 19.0, "Te": 76.0}, "how_its_cells_were_made": "A learned potential (a NEP) cooled 6 melts of about 100 atoms (starting temperature 1200 K) at 0.7 K/ps, under 0.3 GPa, and another, PET-MAD, annealed them. VASP, in r²SCAN+rVV10 without spin, then relaxed each glass's atoms and volume at 0 K. The melts were cooled under a load, which was chosen to bring six trial glasses near their measured densities. So fast a quench leaves more disorder than a real glass has, and the composition may really crystallise or unmix.", "cell": "Number 1 of 6. One cell's values scatter about the glass's.", "atoms_in_the_cell": {"Ge": 5, "Se": 19, "Te": 76}, "structure": {"method": "A learned potential's quench, last relaxed in r²SCAN+rVV10 by our DFT code.", "cubic_cell_side_angstrom": 15.232, "positions_angstrom": {"Ge": [[3.72, 7.5, 8.38], [8.5, 14.84, 6.55], [3.52, 3.7, 2.86], [11.9, 12.1, 7.65], [11.18, 10.66, 4.99]], "Se": [[11.61, 5.3, 14.78], [2.21, 9.16, 7.51], [2.58, 13.78, 10.55], [15.03, 8.66, 10.48], [3.91, 2.31, 4.77], [11.0, 8.44, 14.52], [3.16, 5.46, 7.23], [12.9, 9.16, 4.38], [6.97, 1.31, 6.06], [8.87, 14.06, 4.29], [14.25, 14.73, 8.62], [10.56, 14.98, 13.77], [14.12, 11.6, 8.25], [10.59, 10.07, 7.22], [10.35, 0.33, 7.79], [11.88, 12.93, 5.41], [5.09, 5.49, 2.9], [3.04, 7.09, 10.64], [9.37, 10.42, 3.42]], "Te": [[12.14, 5.6, 5.37], [7.23, 2.31, 1.84], [9.28, 7.37, 9.79], [0.89, 11.41, 4.3], [12.81, 6.01, 9.19], [3.31, 0.13, 2.64], [8.21, 7.91, 12.81], [11.14, 10.76, 10.9], [8.91, 5.11, 8.07], [5.7, 8.38, 11.69], [1.7, 1.64, 12.14], [6.97, 8.55, 0.09], [0.58, 14.13, 14.72], [7.72, 0.02, 11.72], [11.66, 8.55, 2.02], [1.52, 2.38, 5.84], [0.55, 14.11, 4.82], [5.76, 2.04, 12.08], [3.6, 14.77, 12.72], [3.74, 11.16, 7.24], [0.06, 6.66, 2.36], [1.33, 2.5, 14.82], [3.64, 11.39, 4.48], [1.85, 11.47, 11.38], [8.32, 6.88, 1.79], [6.43, 14.95, 3.88], [3.46, 13.16, 0.99], [7.02, 13.62, 14.5], [7.42, 11.06, 5.01], [4.5, 3.84, 8.68], [0.95, 3.75, 2.87], [15.03, 2.01, 8.9], [13.33, 2.42, 12.64], [4.97, 5.04, 14.82], [9.33, 11.82, 12.68], [11.34, 3.17, 6.57], [2.32, 10.11, 0.26], [6.58, 8.37, 5.52], [7.43, 4.27, 11.86], [6.16, 12.52, 1.76], [10.74, 13.43, 9.54], [14.32, 11.86, 11.53], [2.78, 0.89, 7.87], [13.24, 8.75, 8.6], [13.14, 1.9, 4.79], [8.49, 4.55, 4.58], [1.52, 8.52, 13.37], [3.07, 4.08, 11.21], [6.05, 14.29, 9.68], [14.65, 14.93, 1.95], [6.27, 8.24, 8.4], [11.29, 6.41, 11.45], [2.24, 5.16, 14.28], [4.5, 2.2, 0.83], [5.92, 11.09, 10.78], [13.63, 12.27, 14.28], [10.25, 14.48, 1.01], [12.53, 13.16, 1.99], [14.28, 9.23, 1.32], [13.79, 5.45, 13.4], [10.89, 2.36, 13.94], [0.46, 6.16, 10.13], [11.62, 2.32, 2.55], [7.34, 12.76, 7.77], [8.15, 4.48, 0.26], [5.94, 5.13, 5.4], [1.97, 8.0, 3.8], [5.02, 12.08, 13.23], [11.99, 5.11, 2.19], [8.85, 2.99, 9.88], [10.58, 10.99, 14.98], [13.88, 8.5, 13.73], [3.78, 8.26, 1.71], [12.54, 2.74, 9.85], [1.17, 13.74, 7.64], [9.66, 6.99, 5.41]]}}, "density": {"method": "The volume that VASP's r²SCAN+rVV10 gave after the learned potential's quench.", "known_error": "It was about 4% under the measured density in 32 chalcogenide glasses and films.", "g_per_cm3": 5.43}, "thermal_conductivity": {"method": "Calculated by the harmonic theory of Allen and Feldman, in r²SCAN+rVV10 without spin, by our plane-wave PAW DFT code. That relaxed the cell's atoms again at its volume, to 0.003 eV/Å, and found its force constants by perturbation theory, at 300 eV and Γ. They were interpolated to 4×4×4 wavevectors. The long-ranged forces of the Born charges are left out in this cell, and the levels there are smeared by 0.05 eV. A mode's diffusivity sums its couplings to the others by the heat flux, and we gave that sum's delta function a Gaussian's standard deviation of 0.27 meV, which is four spacings of the lower half of the modes. The modes have Bose–Einstein statistics, and the structure is frozen at every temperature. Anharmonicity, the long free paths of sound waves, any electrons' heat and a film's interfaces are left out.", "known_error": "It usually reads low, and it failed its check on changes. For about 35 chalcogenide glasses and films at room temperature, it gave a median of about 0.75 of the measured value, and 0.6 to 1.15 for eight in ten. Most bulk selenides read about 0.7, as did Ge₂Sb₂Te₅, the best-measured film, while one laboratory's films and two Te-rich glasses mostly read high. It followed the changes among bulk Ge–Ga–Se glasses, but among like tellurides it did worse than assuming none. Other temperatures are unchecked, and many such glasses soften or crystallise below 600 K.", "cautions": ["Some of these results are doubtful; see the notes after them."], "at_300_k_w_per_m_k": 0.132, "along_x_y_and_z_at_300_k_w_per_m_k": [0.111, 0.133, 0.152], "by_temperature_w_per_m_k": {"100 K": 0.125, "150 K": 0.129, "200 K": 0.131, "250 K": 0.132, "300 K": 0.132, "400 K": 0.132, "500 K": 0.133, "600 K": 0.133}, "notes_on_the_results": {"cautions": ["In this cell, some interpolated modes away from Γ are imaginary, and are left out.", "Its response to a field was very uneven, or off by over 10% by the program's estimate, so it was run again without the field."]}}, "run_times": ["r²SCAN+rVV10 relaxation, perturbation theory with a field and Allen–Feldman sums in our DFT code (100 atoms): 3,681 s on 16 vCPUs (AMD EPYC).", "r²SCAN+rVV10 relaxation, perturbation theory and Allen–Feldman sums in our DFT code (100 atoms): 3,384 s on 16 vCPUs (AMD EPYC)."]}